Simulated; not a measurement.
{"material": "amorphous SiO₂/largely crystalline HfO₂ with an oxide layer of 50% Ge and 50% Zr", "family": "dipole layers between amorphous silica and largely crystalline hafnia", "design": {"dopant": "Ge", "codopant": "Zr", "share": 50}, "added_cations_1e14_per_cm2": {"Ge": 3.63, "Zr": 3.63}, "method": "Learned potentials made this structure. NEP89 quenched the two films, and PET-MAD relaxed them, and then, with every mass set to 25 u, melted the middle of the stack at 5000 K, held it at 3200 K for 4.5 ps, cooled it to 1400 K in 9 ps and then to 100 K, and relaxed it. r²SCAN at 500 eV (PAW, Γ point, dipole correction) then relaxed it for up to 12 steps, towards 0.12 eV/Å. Atoms tagged 0 stayed where the potentials put them, and those tagged 2 moved as one body. The undoped stacks' and crystalline oxides' values were calculated beforehand in the DFT code, with the same PAW files. A threshold shift is the vacuum step of a blank, which is the same stack with a layer of HfO₂, less this stack's.", "check_against_measurements": "This method missed its check: for six elements, differences between mean shifts were 0.32 V off, where 0.25 was allowed and predicting no change gives 0.44. That supports a large change's direction, and not its size. The other quantities are unchecked. No measured shift was compared for Ge. No measured shift was compared for Zr.", "limits": "There is no silicon channel, gate metal or fixed charge, and the layer was put at the interface by hand. The potentials have no explicit long-range electrostatics. PET-MAD's energies favour large dipoles more than r²SCAN's do, so it probably exaggerates differences between layers. The slab's free faces can set its gap. The melt's height is fixed by an assumed volume for each oxide, which the added thickness mostly repeats.", "note": "This is one small glass. Its step scatters from glass to glass by 0.6 to 1.2 V, depending on the layer, so only the mean of many is a prediction. A state's shares are as the DFT code divides it among the atoms, and another division would give other shares.", "zero_of_the_shifts": "The blank only adds HfO₂ to HfO₂, which should shift nothing, yet its vacuum step lies 0.26 ± 0.05 V from that of the stack with no layer, for an unknown cause. So the zero of these shifts is unsure by about that much, and those from the blank were mostly more negative than the measured ones. This layer's mean shift is negative from the blank and positive from the stack with no layer, so the calculation doesn't show which way it moves a threshold.", "threshold_shift_of_all_cells_V": {"mean": -0.046, "standard_error": 0.062, "cells": 127, "mean_from_the_stack_with_no_layer": 0.218}, "r2SCAN": {"vacuum_step_hafnia_less_silica_eV": -0.374, "slab_gap_eV": 3.955, "highest_filled_state_shares": {"O": 0.95, "Si": 0.0, "Hf": 0.05, "Zr": 0.0, "Ge": 0.0}, "lowest_empty_state_shares": {"O": 0.53, "Si": 0.04, "Hf": 0.07, "Zr": 0.17, "Ge": 0.19}, "threshold_shift_V": -1.043, "largest_force_left_eV_per_angstrom": 0.097, "dopants": {"Ge": {"effective_coordination_number": 4.16, "oxygen_bond_angstrom": 1.766, "share_of_its_oxygens_on_Si": 0.21, "share_of_its_oxygens_on_Hf": 0.5}, "Zr": {"effective_coordination_number": 4.9, "oxygen_bond_angstrom": 2.047, "share_of_its_oxygens_on_Si": 0.26, "share_of_its_oxygens_on_Hf": 0.63}}, "Si_O_Si_bridges": 44, "oxygens_on_one_Si": 8, "O_O_bonds": 0}, "structure_from_the_learned_potentials": {"cell_angstrom": [10.5, 10.5, 29.0], "elements": "O O O O O O Si O O O O O Si Si O O Si O O Si O O Si Si O O O Si O Si Si O O O O O Si O O O Si O O Si Si Si O Si Si Si Si Si O O Si Si O O O O O Si O O Si O O O O O O O Hf O Hf Hf O Hf Hf Hf O Hf O O O O O O O Hf Hf O Hf Hf O O O O Hf O O O Hf O O O O Hf O O O O O Hf O O O Hf Hf Hf O Hf O O O Hf Hf O O O O O O O O O O Hf Hf O O O Hf O O O O O Zr Ge O O Ge Zr O O O O Zr Ge O O O Zr Ge O O O", "tags": "110111010000111101000011111101010110011010100010111110011111100110000001211121212222122121212111212211212112111221112111122221221122122221211122111111111111111111111111", "positions_angstrom": [[9.415, 3.874, 10.917], [9.453, 8.552, 16.092], [5.738, 10.232, 6.198], [5.183, 7.537, 13.031], [3.018, 6.106, 13.59], [4.371, 1.031, 10.676], [6.43, 6.566, 7.426], [1.156, 5.211, 11.241], [1.25, 0.537, 7.311], [0.655, 1.933, 5.19], [3.642, 8.702, 6.636], [6.142, 5.999, 8.948], [4.336, 2.11, 14.808], [5.1, 6.811, 9.924], [10.068, 1.315, 8.989], [5.771, 10.033, 12.364], [0.728, 7.141, 7.827], [2.26, 1.859, 9.33], [9.621, 7.134, 5.28], [8.644, 1.46, 8.165], [10.139, 5.967, 7.584], [3.02, 0.403, 5.518], [4.464, 6.114, 12.757], [10.427, 1.105, 12.222], [5.413, 4.868, 13.264], [8.922, 1.425, 11.654], [9.761, 7.027, 11.319], [6.927, 4.402, 12.793], [0.461, 9.756, 5.085], [6.144, 8.496, 12.127], [0.999, 1.764, 8.347], [4.393, 5.95, 11.124], [2.16, 6.698, 7.174], [0.968, 7.217, 9.399], [4.661, 1.675, 13.264], [4.944, 6.432, 6.711], [1.363, 0.512, 5.694], [7.838, 2.357, 9.295], [7.727, 8.32, 12.414], [7.773, 0.113, 7.939], [3.339, 0.635, 9.49], [8.379, 9.39, 5.768], [9.322, 6.754, 13.853], [7.14, 9.61, 6.825], [4.124, 10.233, 6.575], [3.674, 7.267, 7.346], [5.472, 2.982, 15.543], [10.28, 2.947, 6.175], [0.807, 6.791, 10.925], [8.604, 6.961, 12.421], [1.99, 9.474, 11.476], [8.277, 2.693, 10.824], [6.983, 3.244, 11.655], [0.056, 8.493, 7.231], [9.87, 8.713, 5.778], [4.472, 0.482, 12.21], [0.573, 10.24, 11.665], [1.788, 7.867, 11.679], [3.541, 8.271, 15.345], [0.103, 4.163, 13.403], [0.866, 2.395, 11.778], [9.252, 5.818, 6.228], [8.962, 2.128, 6.713], [5.864, 8.073, 10.587], [0.281, 3.937, 11.796], [9.746, 4.379, 5.584], [3.961, 7.389, 8.942], [6.796, 8.162, 7.489], [7.65, 5.815, 6.633], [4.055, 0.388, 8.069], [0.745, 3.134, 7.491], [2.533, 9.804, 9.975], [5.163, 6.758, 22.385], [6.768, 7.349, 18.124], [5.255, 0.569, 18.57], [8.795, 5.781, 18.487], [5.162, 2.874, 23.858], [6.989, 8.557, 19.801], [3.412, 4.17, 23.488], [0.076, 10.014, 15.459], [1.663, 2.875, 23.86], [6.914, 9.421, 23.486], [10.413, 0.391, 22.1], [6.913, 2.92, 21.904], [8.431, 5.864, 16.394], [5.165, 8.126, 23.856], [5.162, 0.066, 23.91], [3.45, 1.789, 18.322], [3.411, 2.919, 21.903], [1.658, 5.812, 18.596], [3.413, 9.42, 23.486], [9.16, 0.832, 16.202], [6.91, 4.17, 23.488], [10.419, 3.233, 19.793], [5.159, 9.58, 19.972], [1.682, 1.815, 20.265], [3.413, 0.392, 22.096], [8.645, 1.81, 20.184], [8.661, 6.756, 22.386], [10.416, 8.171, 21.899], [1.683, 7.042, 20.247], [8.635, 4.33, 19.937], [10.413, 9.418, 23.487], [1.806, 10.436, 16.328], [3.414, 5.643, 22.099], [3.353, 4.606, 18.21], [5.185, 1.751, 20.256], [1.662, 6.756, 22.384], [5.279, 9.284, 16.739], [1.671, 4.352, 20.054], [0.0, 1.886, 18.34], [8.663, 8.125, 23.857], [8.662, 0.067, 23.915], [6.897, 3.2, 19.779], [5.126, 4.286, 20.03], [1.036, 8.577, 14.3], [10.414, 2.918, 21.906], [8.73, 0.629, 18.453], [10.423, 8.496, 19.754], [3.387, 3.172, 19.777], [10.449, 7.101, 18.314], [5.164, 1.507, 22.385], [3.414, 8.169, 21.901], [1.662, 5.316, 23.911], [5.162, 5.316, 23.913], [4.995, 5.774, 18.616], [1.663, 1.506, 22.388], [8.664, 2.876, 23.861], [8.748, 9.624, 20.036], [6.793, 4.713, 18.202], [8.659, 5.316, 23.914], [6.911, 5.642, 22.098], [10.466, 4.651, 18.255], [6.916, 8.171, 21.9], [1.662, 8.125, 23.855], [6.915, 0.394, 22.098], [1.664, 0.066, 23.913], [3.423, 8.44, 19.799], [10.412, 4.17, 23.49], [10.416, 9.893, 18.175], [5.154, 7.039, 20.232], [8.581, 7.057, 20.136], [8.665, 1.508, 22.389], [10.41, 5.643, 22.1], [0.489, 3.237, 15.886], [10.29, 0.949, 13.854], [3.036, 3.06, 14.677], [8.262, 3.282, 16.615], [6.739, 4.375, 16.078], [3.535, 9.758, 16.297], [6.991, 7.79, 15.1], [6.808, 1.905, 18.266], [8.643, 7.252, 15.372], [1.639, 0.597, 18.56], [3.117, 10.083, 12.493], [5.33, 6.058, 16.454], [3.369, 7.122, 18.295], [1.695, 9.591, 19.983], [9.307, 2.591, 15.176], [2.2, 7.375, 14.723], [1.622, 6.106, 15.818], [7.711, 3.923, 14.144], [7.048, 9.988, 18.336], [1.602, 4.336, 14.79], [5.984, 7.723, 16.521], [4.216, 0.764, 15.689], [3.391, 9.833, 18.126], [7.583, 5.737, 12.14]]}, "structure_after_r2SCAN": {"cell_angstrom": [10.5, 10.5, 29.0], "elements": "O O O O O O Si O O O O O Si Si O O Si O O Si O O Si Si O O O Si O Si Si O O O O O Si O O O Si O O Si Si Si O Si Si Si Si Si O O Si Si O O O O O Si O O Si O O O O O O O Hf O Hf Hf O Hf Hf Hf O Hf O O O O O O O Hf Hf O Hf Hf O O O O Hf O O O Hf O O O O Hf O O O O O Hf O O O Hf Hf Hf O Hf O O O Hf Hf O O O O O O O O O O Hf Hf O O O Hf O O O O O Zr Ge O O Ge Zr O O O O Zr Ge O O O Zr Ge O O O", "tags": "110111010000111101000011111101010110011010100010111110011111100110000001211121212222122121212111212211212112111221112111122221221122122221211122111111111111111111111111", "positions_angstrom": [[9.467, 3.96, 10.874], [9.56, 8.7, 16.064], [5.738, 10.232, 6.198], [5.27, 7.643, 13.001], [3.084, 6.286, 13.587], [4.397, 1.121, 10.648], [6.43, 6.566, 7.426], [1.227, 5.292, 11.188], [1.25, 0.537, 7.311], [0.655, 1.933, 5.19], [3.642, 8.702, 6.636], [6.142, 5.999, 8.948], [4.391, 2.308, 14.738], [5.12, 6.848, 9.919], [10.072, 1.299, 8.974], [5.82, 10.132, 12.293], [0.728, 7.141, 7.827], [2.267, 1.886, 9.31], [9.621, 7.134, 5.28], [8.644, 1.46, 8.165], [10.139, 5.967, 7.584], [3.02, 0.403, 5.518], [4.522, 6.23, 12.762], [10.47, 1.22, 12.206], [5.471, 4.983, 13.252], [8.969, 1.521, 11.621], [9.82, 7.09, 11.294], [6.979, 4.515, 12.773], [0.461, 9.756, 5.085], [6.197, 8.596, 12.06], [0.999, 1.764, 8.347], [4.422, 6.026, 11.137], [2.16, 6.698, 7.174], [0.996, 7.282, 9.381], [4.74, 1.791, 13.22], [4.944, 6.432, 6.711], [1.363, 0.512, 5.694], [7.871, 2.403, 9.279], [7.787, 8.437, 12.304], [7.773, 0.113, 7.939], [3.358, 0.68, 9.488], [8.379, 9.39, 5.768], [9.344, 6.908, 13.823], [7.14, 9.61, 6.825], [4.124, 10.233, 6.575], [3.674, 7.267, 7.346], [5.518, 3.19, 15.476], [10.28, 2.947, 6.175], [0.864, 6.87, 10.911], [8.647, 7.07, 12.378], [2.023, 9.563, 11.502], [8.318, 2.786, 10.803], [7.034, 3.354, 11.633], [0.056, 8.493, 7.231], [9.87, 8.713, 5.778], [4.52, 0.585, 12.187], [0.612, 10.344, 11.667], [1.826, 7.952, 11.672], [3.581, 8.478, 15.326], [0.168, 4.312, 13.358], [0.909, 2.498, 11.744], [9.252, 5.818, 6.228], [8.962, 2.128, 6.713], [5.881, 8.137, 10.532], [0.334, 4.039, 11.76], [9.746, 4.379, 5.584], [3.961, 7.389, 8.942], [6.796, 8.162, 7.489], [7.65, 5.815, 6.633], [4.055, 0.388, 8.069], [0.745, 3.134, 7.491], [2.565, 9.856, 9.993], [5.2, 7.086, 22.334], [6.808, 7.616, 18.067], [5.292, 0.856, 18.523], [8.835, 6.066, 18.451], [5.199, 3.202, 23.807], [7.024, 8.851, 19.75], [3.449, 4.498, 23.437], [0.128, 10.204, 15.46], [1.7, 3.203, 23.81], [6.951, 9.749, 23.435], [10.45, 0.719, 22.049], [6.949, 3.248, 21.853], [8.435, 6.092, 16.353], [5.202, 8.454, 23.805], [5.199, 0.394, 23.859], [3.487, 2.067, 18.272], [3.448, 3.247, 21.852], [1.697, 6.09, 18.55], [3.45, 9.748, 23.435], [9.188, 1.024, 16.158], [6.947, 4.498, 23.437], [10.458, 3.522, 19.734], [5.194, 9.883, 19.926], [1.72, 2.124, 20.202], [3.45, 0.72, 22.046], [8.674, 2.115, 20.124], [8.698, 7.084, 22.335], [10.453, 8.499, 21.849], [1.727, 7.356, 20.191], [8.672, 4.632, 19.887], [10.45, 9.746, 23.436], [1.856, 10.645, 16.287], [3.451, 5.971, 22.048], [3.398, 4.88, 18.153], [5.224, 2.064, 20.197], [1.699, 7.084, 22.333], [5.32, 9.52, 16.69], [1.711, 4.655, 20.003], [0.036, 2.155, 18.295], [8.7, 8.453, 23.806], [8.699, 0.395, 23.864], [6.929, 3.487, 19.733], [5.161, 4.596, 19.986], [1.097, 8.784, 14.246], [10.451, 3.246, 21.855], [8.769, 0.901, 18.412], [10.47, 8.79, 19.703], [3.426, 3.465, 19.72], [10.485, 7.373, 18.286], [5.201, 1.835, 22.335], [3.451, 8.498, 21.85], [1.699, 5.644, 23.86], [5.199, 5.644, 23.862], [5.038, 6.06, 18.57], [1.7, 1.834, 22.337], [8.701, 3.204, 23.81], [8.797, 9.928, 19.977], [6.826, 4.965, 18.158], [8.696, 5.644, 23.863], [6.948, 5.97, 22.048], [10.505, 4.923, 18.193], [6.953, 8.499, 21.85], [1.699, 8.453, 23.804], [6.952, 0.722, 22.047], [1.701, 0.394, 23.863], [3.46, 8.729, 19.75], [10.449, 4.498, 23.439], [10.466, 10.156, 18.097], [5.203, 7.348, 20.171], [8.61, 7.364, 20.084], [8.702, 1.836, 22.338], [10.447, 5.971, 22.049], [0.568, 3.395, 15.832], [10.334, 1.108, 13.833], [3.096, 3.253, 14.528], [8.356, 3.506, 16.597], [6.797, 4.556, 16.083], [3.584, 9.982, 16.266], [7.068, 8.108, 15.06], [6.828, 2.198, 18.207], [8.679, 7.465, 15.324], [1.681, 0.878, 18.509], [3.167, 10.189, 12.492], [5.406, 6.294, 16.376], [3.412, 7.401, 18.246], [1.733, 9.9, 19.938], [9.355, 2.775, 15.146], [2.248, 7.576, 14.697], [1.64, 6.311, 15.778], [7.776, 4.057, 14.115], [7.083, 10.269, 18.285], [1.657, 4.519, 14.762], [6.03, 7.967, 16.455], [4.231, 1.002, 15.66], [3.431, 10.097, 18.087], [7.626, 5.847, 12.106]]}, "run_times": ["melt and quench of 2 cells with the learned potential PET-MAD, 64 runs (168 atoms): 2,109 to 6,136 s each on 4 vCPUs (AMD EPYC, Intel Xeon).", "r²SCAN relaxation, 128 runs (168 atoms): 109 to 1,569 s each on 16 vCPUs (AMD EPYC, Intel Xeon).", "HSE06 single point, 4 runs (168 atoms): 424 to 1,477 s each on 16 vCPUs (AMD EPYC, Intel Xeon)."]}